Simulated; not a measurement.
{"formula": "EuMn2As2", "space_group": "P-3m1", "property": "Bader charges", "method": {"name": "r²SCAN, with Bader's analysis of the density", "program": "our DFT code", "known_error": "In our tests on over 100 crystals, our DFT code's and VASP's mean charges of an element differed by 0.01 e in the median, and by about 0.3 e at most, in perchlorates, where our DFT code's match a calculation with all the electrons."}, "notes": ["A Bader charge is not an oxidation state: in a salt it's usually smaller, and in an alloy it also counts how the atoms share the space.", "Our own script averages the atoms' charges, and gives any maximum of the density on a bond between two like atoms of a non-metal or metalloid to those atoms.", "Electrons between the atoms, as in an electride, count as an atom's unless the density has a maximum there.", "The remaining notes are on the crystal's structure and ground state.", "r²SCAN can make the volume of a compound of divalent Eu 5% too small.", "r²SCAN can give a metal moments that are too large, or that the real one lacks, and can choose the wrong order.", "r²SCAN's large moments on Mn made several metals' volumes over 5% too large in our tests."], "caution": "The crystal's structure or ground state is in some doubt; see the notes after the results.", "structure": {"cell": {"a": 4.256, "c": 7.079}, "sites": [["Eu", "1a", 0, 0, 0], ["Mn", "2d", "1/3", "2/3", 0.3804], ["As", "2d", "1/3", "2/3", 0.7361]], "relaxed_in": "r²SCAN", "starting_structure": "a measured one from the Crystallography Open Database"}, "values": {"mean_charges_e": {"Eu": 1.39, "Mn": 0.83, "As": -1.52}, "mean_basin_volumes_Å3": {"Eu": 20.3, "Mn": 15.0, "As": 30.4}}, "ground_state": {"method": "r²SCAN", "program": "our DFT code", "energy_above_hull_meV_per_atom": 0, "magnetic_order": "ferrimagnetic", "kind_of_order_is_decided_in_this_method": false}, "notes_on_the_results": {"notes": ["The remaining notes are on the crystal's structure and ground state.", "The magnetic order is undecided, since the lowest states are too close to rank with confidence.", "In its magnetic order, a distortion shifts atoms by up to 0.02 Å, which is averaged out in the structure that is given.", "r²SCAN puts europium's filled 4f states too high, which often closes a gap, and then makes its magnetic order unreliable. In that functional the crystal's electrons nearly fill whole bands, so the real one may well be a semiconductor."]}, "run_times": {"this_property": ["Our DFT code, r²SCAN single point with Bader charges (5 atoms, 1,176 k-points, spin-polarised): 2.1 min on 4 vCPUs (AMD EPYC)."]}}